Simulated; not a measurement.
{"step": "Rh(C2H4)2(acac)* → Rh(C2H4)(acac)* + C2H4*", "covered_by": "Si*, 8 in the cell, or 4.5 a nm²", "abbreviations": {"acac": "acetylacetonate, C5H7O2"}, "face": "Rh(211)", "about": "Part of a network of reactions for the thermal atomic layer deposition of Rh on itself. The slab was cut from the crystal at rev-vdW-DF2's lattice (a = 3.811 Å), and is 8.4 Å thick, with its lowest 50% of atoms held. It has (111) terraces three atoms wide, between (100) steps. In rev-vdW-DF2's tests of this slab with Cl, CO and an adatom, a finer k-mesh than the energies' moved an energy of adsorption by up to 0.02 eV (1.3%), a wider cell (where the site was the same) by 0.006 eV (0.4%), and more held layers by 0.03 eV (1.7%), where the percentages are of those energies' mean size. The clean slab has no moment in rev-vdW-DF2, but r²SCAN+rVV10 has a magnetic state that is 2 meV an atom lower, which isn't used.", "method": "Plane-wave PAW DFT in our DFT code. rev-vdW-DF2 made the structures and vibrations, from starts that learned potentials proposed, and r²SCAN+rVV10, optB88-vdW and RPBE are single points on those structures. optB88-vdW is close kin to rev-vdW-DF2, so their agreement shows little. RPBE has no dispersion, so it binds large fragments too weakly, to the slab and to each other. A star marks what is adsorbed. Energies are electronic, with no zero-point energy unless they say so. PET-MAD ran with D3 dispersion. The slab is Rh120, with its lowest 60 atoms held, in a cell of 1.78 nm² by 27.5 Å, with a dipole correction. Its k-mesh is 2×2 shifted for structures and 2×2 shifted for energies, which are extrapolated from a Gaussian smearing of 0.2 eV. Each energy had a search for lower electronic states. rev-vdW-DF2's also tested for a magnet, and the other methods have spin only where it found one. In a bond or a structure the slab's atoms are marked (s) and the layer's (l), and z is from the slab's highest atom under the layer alone. Atoms count as bonded within 1.22 times the sum of their covalent radii plus 0.1 Å, and hollows of different stacking aren't told apart. Wavenumbers are with the slab held still, so by the reduced mass the stretch of a bond to one of its atoms is too low, by up to about half where that atom is much the lighter. The layer is held still too, so the stretch of a heavy atom's bond to one of its light atoms can be several times too low. The layer serves as the surface. Its atoms stay near their places in the lowest arrangement found in which all touch the slab, and none of the slab's moves by over about 1.8 Å. Each energy is taken against that layer alone. Whatever the equation names is added to the whole layer. Whether such a layer would form, or last at a process's temperature, isn't tested here. Each reactant and product is at its lowest found, in a cell of its own with the whole layer.", "the_layer_alone_in_rev-vdW-DF2": {"copies_by_their_bonds": {"Si to 5 Rh": 8}, "contacts_of_bonding_length_between_copies": {"Si–Si": 6}}, "search": "The learned potential PET-MAD began 32 scans, and refined the lowest. DFT tried 2 of its lowest paths, and a lower one may exist. Moves between sites are taken to be faster than the step.", "known_errors": ["Against 15 barriers of small molecules on Ru, Rh, Ir and NiAl, derived from measurements (three are those of functionals that match molecular beams, one of them RPBE), the mean absolute error was 0.41 eV (46% of the mean size) in rev-vdW-DF2, 0.50 (55%) in r²SCAN+rVV10, 0.35 (39%) in optB88-vdW and 0.16 (18%) in RPBE. On average rev-vdW-DF2 put the 7 from the gas 0.56 eV (77%) too low, the 5 splittings on the surface 0.29 eV (31%) too low and the 3 recombinations 0.28 eV (22%) too high. In rev-vdW-DF2, 29 differences between them of over 0.2 eV (0.87 on average) were 58% off, and 86% had the right sign. So rev-vdW-DF2 missed our pass mark (0.2 eV and 25%, with differences under 50% off and 85% right in sign). RPBE met it. Trends between faces are barely tested. No measured case had a halogen, a precursor or a large ligand, or was on Mo or a silicide.", "In all 26 whole reactions that were checked against tabulated enthalpies (of metal halides, carbonyls and RuO₄), all four methods put the way from the gaseous precursor to the film too far uphill, by a mean 1.6 to 1.9 eV a molecule (47% to 57% of the mean size). Their spread doesn't show this error, and how it's shared among the steps is unknown.", "That check is of clean faces. Among spectators only two values were checked, water's binding among O on Ru and CO's barrier to burning among O on Rh (with 0.44 of a layer, against the measured 0.5), and the mean absolute error was 0.18 eV (20% of the mean size) in rev-vdW-DF2, 0.33 (37%) in r²SCAN+rVV10, 0.18 (21%) in optB88-vdW and 0.27 (30%) in RPBE. These are too few for a pass.", "A lower arrangement may exist. A fragment that is no step's reactant has seldom had such a start.", "Of 161 random states and tops on covered faces, a search twice as long from another seed found one lower by over 0.1 eV for 29 (18%), by 1.12 eV at most, and only a higher one for 25. It found one for 1 of the 2 that had none.", "In 14 random cases with no spin in the narrower cells, VASP's r²SCAN+rVV10 gave the saddles' heights over their two ends within 0.008 eV of this program's on average (1.0% of their mean size), and 0.04 eV at worst."], "outcome": "The top is a saddle that was converged on DFT's forces, with a negative curvature along its mode. DFT relaxations from its two sides gave the structures before and after it. Those could stop at 0.05 eV/Å, so either may be a shelf and no true minimum.", "top_above_the_reactants_eV": {"covered": {"rev-vdW-DF2": 0.76, "r²SCAN+rVV10": 0.8, "optB88-vdW": 0.82, "RPBE": 0.89, "range": "0.13 eV, 16% of their mean size (0.06 eV without RPBE)"}, "clean": {"r²SCAN+rVV10": 0.37, "optB88-vdW": 0.3, "RPBE": 0.38}}, "top_above_the_free_molecule_eV": {"covered": {"rev-vdW-DF2": -2.16, "r²SCAN+rVV10": -2.97, "optB88-vdW": -2.08, "RPBE": 0.98, "range": "3.95 eV, 193% of their mean size (0.89 eV without RPBE)", "signs": "differ, but only by RPBE's"}, "clean": {"r²SCAN+rVV10": -3.01, "optB88-vdW": -2.46, "RPBE": 0.35}}, "rise_of_the_top_from_the_clean_face_eV": {"r²SCAN+rVV10": 0.04, "optB88-vdW": 0.38, "RPBE": 0.64, "signs": "agree"}, "rates": {"about": "By transition-state theory, at kT/h over the highest in free energy of the top and the two sides, with no tunnelling, diffusion or count of equivalent paths. Where two fragments meet, a constant is per site, and is to be multiplied by both coverages. The adsorbate's atoms vibrate harmonically on a rigid slab, with imaginary modes and those under 50 cm⁻¹ raised to that, which understates the entropy of what is loosely bound. They leave out the layer's own vibrations and the entropy of its arrangements. The products apart have no energy here, so no rise to them is counted.", "°C": [200, 300, 400], "forward": {"rev-vdW-DF2_zero_point_change_to_the_top_eV": -0.07, "rev-vdW-DF2_prefactor_over_the_top_at_300_°C_per_s": "7.4e+12", "log10_rate_constant_per_s": {"rev-vdW-DF2": [5.4, 6.8, 7.7], "r²SCAN+rVV10": [5.0, 6.5, 7.5], "optB88-vdW": [4.8, 6.3, 7.3], "RPBE": [4.1, 5.6, 6.8], "range": [1.3, 1.2, 0.9], "range_without_RPBE": [0.6, 0.5, 0.4]}}, "from_the_gas": {"about": "Of an ideal gas that is trapped at every collision, and then either leaves or takes this step, on 15 sites a nm².", "collisions_per_site_and_s_at_10_Pa": [5000.0, 4600.0, 4200.0], "log10_chance_per_collision": {"rev-vdW-DF2": [0.0, 0.0, 0.0], "r²SCAN+rVV10": [0.0, 0.0, 0.0], "optB88-vdW": [0.0, 0.0, 0.0], "RPBE": [-18.1, -16.3, -15.1], "range": [18.1, 16.3, 15.1], "range_without_RPBE": [0.0, 0.0, 0.0]}}}, "in_rev-vdW-DF2": {"apart": {"Rh(C2H4)2(acac)*": "Rh to 1 Si; C to 1 Si; C to 1 Rh (×3); O to 1 Si; O to 1 Rh"}, "along_the_path": {"before": {"eV_against_the_top_on_the_structures_mesh": -0.63, "parting_Rh1–C11_Å": 2.07, "bonded": "Rh to 3 Rh; C to 1 Si (×2); C to 1 Rh (×2); O to 1 Rh; O to 1 Si"}, "top": {"eV_against_the_top_on_the_structures_mesh": 0.0, "parting_Rh1–C11_Å": 2.62, "bonded": "Rh to 3 Rh; C to 1 Si (×2); C to 1 Rh (×3); O to 1 Rh; O to 1 Si"}, "after": {"eV_against_the_top_on_the_structures_mesh": -0.16, "parting_Rh1–C11_Å": 3.31, "bonded": "Rh to 3 Rh; C to 1 Si (×2); C to 1 Rh (×2); O to 1 Si"}}, "at_the_top": {"bonds_to_the_slab_Å": {"Rh1–Rh(s)": [2.55, 2.6, 2.77], "C8–Si(l)": [1.88], "C11–Rh(s)": [2.18], "C18–Rh(s)": [2.34], "O19–Rh(s)": [2.23], "C20–Rh(s)": [2.14], "C22–Si(l)": [1.96], "O27–Si(l)": [1.71]}, "own_bonds_Å": {"Rh1–C2": 2.17, "Rh1–C5": 2.17, "C2–C5": 1.4, "C8–C11": 1.52, "C11–H13": 1.14, "C14–C18": 1.51, "Rh1–O19": 2.09, "C18–O19": 1.31, "C18–C20": 1.46, "C20–C22": 1.53, "C22–C23": 1.52, "C22–O27": 1.47}, "bader_charge_e": -2.1, "bader_charges_e": {"Rh1": 0.5, "C2": -0.07, "C5": -0.1, "C8": -0.66, "C11": -0.2, "C14": 0.01, "C18": 0.61, "O19": -1.03, "C20": -0.1, "C22": -0.14, "C23": 0.03, "O27": -1.27}, "work_function_eV": {"the_layer_alone": 5.2, "with_it": 4.44}, "wavenumbers_cm-1": "194i 77 95 125 134 142 154 156 167 172 185 207 211 219 238 243 255 266 280 337 372 380 397 437 440 512 519 582 587 595 651 682 702 735 804 817 891 899 907 933 940 947 967 975 985 990 1019 1073 1111 1117 1156 1158 1182 1210 1304 1326 1340 1350 1367 1369 1402 1413 1417 1424 1432 1486 2403 2891 2899 2925 2931 2943 2970 2993 3016 3022 3022 3025 3037 3094 3115", "structure_Å": "Rh1 0.00 0.00 1.61; C2 1.49 -0.43 3.13; H3 2.17 0.42 3.15; H4 1.98 -1.40 2.97; C5 0.23 -0.35 3.74; H6 -0.29 -1.26 4.06; H7 -0.07 0.57 4.25; C8 -1.71 -2.61 2.05; H9 -1.96 -1.74 2.68; H10 -1.97 -3.53 2.61; C11 -0.27 -2.60 1.55; H12 0.50 -2.49 2.32; H13 -0.06 -3.64 1.12; C14 0.64 4.20 2.82; H15 0.21 4.11 3.84; H16 0.39 5.21 2.44; H17 1.73 4.09 2.88; C18 0.02 3.12 1.96; O19 0.61 1.95 2.09; C20 -1.35 3.30 1.48; H21 -1.66 4.33 1.72; C22 -2.53 2.41 1.88; C23 -3.00 2.64 3.30; H24 -2.24 2.29 4.02; H25 -3.93 2.08 3.48; H26 -3.20 3.70 3.48; O27 -2.32 0.96 1.72; Rh(s) -0.54 0.79 -0.81; Rh(s) -0.06 -1.82 -0.47; Rh(s) 1.98 -0.04 0.01; Si(l) -2.69 -2.54 0.45; Rh(s) 1.32 2.61 0.08; Rh(s) -1.15 3.43 -0.64; Si(l) -3.73 2.91 0.41; Si(l) -3.19 0.31 0.40"}}, "notes": ["Rh(C2H4)2(acac)* is bound differently on the clean face (Rh to 2 Rh; C to 1 Rh (×3); H to 1 Rh; O to 1 Rh (×2)), so the two faces' values are of unlike states.", "The two faces' tops are bound in unlike ways, so their difference includes a change of path."], "run_times": ["a search for a fragment's layers with the learned potential PET-MAD (162 atoms): 6,352 s on 16 vCPUs (Intel Xeon).", "anneals by molecular dynamics, and relaxations with a learned potential, and not DFT (128 atoms): 90 s on one shared H100.", "relaxations with a learned potential, and not DFT (128 atoms): 1 s on one shared H100.", "rev-vdW-DF2 relaxation of a slab in our DFT code, 4 runs (128 atoms): 144 to 336 s each on 16 vCPUs (AMD EPYC, Intel Xeon).", "rev-vdW-DF2 single point on a slab in our DFT code, with a search for lower electronic states, 4 runs (128 to 155 atoms): 108 to 1,157 s each on 16 vCPUs (AMD EPYC, Intel Xeon).", "a search for a fragment's poses with the learned potential PET-MAD (155 atoms): 3,264 s on 16 vCPUs (AMD EPYC).", "a search for a step's saddles with the learned potential PET-MAD (155 atoms): 2,951 s on 16 vCPUs (AMD EPYC).", "rev-vdW-DF2 search for a saddle and its ends in our DFT code, with the learned potential PET-MAD choosing the steps (155 atoms): 3,674 s on 16 vCPUs (AMD EPYC).", "r²SCAN+rVV10 single point on a slab in our DFT code, with a search for lower electronic states, 2 runs (128 to 155 atoms): 305 to 407 s each on 16 vCPUs (AMD EPYC).", "optB88-vdW single point on a slab in our DFT code, with a search for lower electronic states, 2 runs (128 to 155 atoms): 135 to 157 s each on 16 vCPUs (AMD EPYC).", "RPBE single point on a slab in our DFT code, with a search for lower electronic states, 2 runs (128 to 155 atoms): 165 to 199 s each on 16 vCPUs (Intel Xeon).", "rev-vdW-DF2 force constants of an adsorbate by finite differences in our DFT code, 5 runs (155 atoms): 1,860 to 6,862 s each on 16 vCPUs (AMD EPYC, Intel Xeon)."]}